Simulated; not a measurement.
{"formula": "BaIrV2O8", "space_group": "P-3", "property": "band gap and magnetic moments under pressure", "method": {"name": "r²SCAN, from cells of slightly less and more volume with the shape and atoms relaxed, at 0 K", "program": "dft", "known_error": "In our tests of r²SCAN on nine mostly stiff crystals without moments, the gap's dE/d ln V was on average 1.0 eV from the measured one and its dE/dP 7 meV per GPa, though a soft crystal's error per GPa can be many times that, and those tests say nothing of a magnet's slopes."}, "notes": ["The remaining notes are on the crystal's structure and ground state.", "The ground state's two gaps alone don't show whether spin–orbit coupling has inverted the bands.", "The magnetic orders were compared without spin–orbit coupling, which is strong on Ir, and can change which is lowest.", "r²SCAN can choose the wrong magnetic order, or give one to a crystal that really has none."], "caution": "Some of these results are doubtful; see the notes after them.", "values": {"gap_slope_with_pressure_meV_per_GPa": 33.3, "gap_slope_with_log_volume_eV": -1.06, "least_direct_gap_slope_with_log_volume_eV": -1.14, "log_moment_slope_with_log_volume": 0.3, "hydrostatic_bulk_modulus_GPa": 31.9}, "structure": {"cell": {"a": 5.269, "c": 7.353}, "sites": [["Ba", "1a", 0, 0, 0], ["Ir", "1b", 0, 0, 0.5], ["V", "2d", "1/3", "2/3", 0.2706], ["O", "2d", "1/3", "2/3", 0.0459], ["O", "6g", 0.0616, 0.3189, 0.3352]], "relaxed_in": "r²SCAN", "starting_structure": "a calculated one from the Alexandria database"}, "ground_state": {"method": "r²SCAN", "program": "dft", "energy_above_hull_meV_per_atom": 59, "band_gap_eV": 0.18, "band_gap_with_spin_orbit_eV": 0.15, "magnetic_order": "antiferromagnetic", "kind_of_order_is_decided_in_this_method": false}, "notes_on_the_results": {"notes": ["With 1% less and more volume (steps of 0.01 in ln V), and the shape and atoms relaxed, in the same magnetic order, the pressure changes by +0.33 and −0.31 GPa, which is a bulk modulus of 31.9 GPa. Each 1% of volume changes a by 0.50% and c by 0.01%.", "The r²SCAN gap changes by +10 meV when squeezed and by −11 meV when stretched, so dE/d ln V is −1.06 eV and dE/dP is 33.3 meV per GPa.", "The least direct gap changes by +11 meV when squeezed and by −12 meV when stretched, so its dE/d ln V is −1.14 eV and its dE/dP is 35.8 meV per GPa.", "The integral of the spin density's size, which is 0.09 μB per atom, changes by −0.29% when squeezed and by +0.31% when stretched, so d ln m/d ln V is 0.30.", "Its elastic constants didn't settle whether the structure is mechanically stable, and these results are for it with its symmetry kept.", "Spin–orbit coupling may invert the bands, and these values, which leave it out, could then be far off.", "The remaining notes are on the crystal's structure and ground state.", "The magnetic order is undecided, since the lowest states are too close to rank with confidence.", "Without a U, the gap in r²SCAN of a compound with moments on an open d shell can be several times too narrow.", "Spin–orbit coupling takes the ground state's largest spin moment from 0.45 to 0.17 μB."]}, "run_times": {"this_property": ["r²SCAN relaxation in a fixed cell, 5 runs (24 atoms, 96 k-points, spin-polarised): from 20 s (2 steps) to 42 s (6 steps) on 16 vCPUs (AMD EPYC), summing to 2.5 min.", "r²SCAN single point with band energies, 3 runs (24 atoms, 96 k-points, bands at 72 k-points, spin-polarised): 24 to 33 s each on 16 vCPUs (AMD EPYC), summing to 86 s.", "Together these used 62 vCPU-minutes."]}}